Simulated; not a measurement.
{"formula": "ZrN", "space_group": "Fm-3m", "property": "the elastic constants, and the bulk, shear and Young's moduli", "method": {"name": "small strains, starting from the crystal as relaxed in LDA", "program": "our DFT code", "run_in": "LDA", "as_run": ["Our DFT code strained the relaxed crystal, in LDA."], "in_general": "The cell is strained slightly along each independent direction, its atoms are relaxed, and the elastic constants are read from the stresses, in the ground state's own method and magnetic order. The moduli are Hill's means for a dense polycrystal at 0 K. They say how a perfect crystal gives at first, and nothing of when it yields or breaks. Our DFT code, VASP or ABINIT gives the forces and stresses, and our own scripts fit the constants to them. Outside our DFT code they also relax the atoms, and they correct VASP's stress for its cutoff."}, "notes": ["Our DFT code strained the relaxed crystal, in LDA."], "structure": {"cell": {"a": 4.525}, "sites": [["Zr", "4a", 0, 0, 0], ["N", "4b", 0.5, 0.5, 0.5]], "relaxed_in": "LDA", "starting_structure": "a measured one from the Crystallography Open Database"}, "values": {"bulk_modulus_in_GPa": 285, "shear_modulus_in_GPa": 167, "Young's_modulus_in_GPa": 418}, "notes_on_the_results": {"notes": ["Elastic constants in GPa (atoms relaxed under strains of about 2%): C₁₁ = 622, C₁₂ = 117, C₄₄ = 125.", "A polycrystal, by Hill's mean: bulk modulus 285 GPa, shear modulus 167 GPa, Young's modulus 418 GPa, Poisson's ratio 0.26."]}, "run_times": {"this_calculation": ["Our DFT code, LDA relaxation in a fixed cell for the elastic constants, 2 runs (2 atoms, 26×26×26 k-mesh, 1 step): 3 s each on 16 vCPUs (AMD EPYC)."]}}